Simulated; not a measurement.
{"formula": "La8Ag2Al", "space_group": "C2/m", "property": "orbital make-up of the electronic states", "method": {"name": "r²SCAN, with Löwdin's projections of the states", "program": "our DFT code", "known_error": "In our tests on 61 crystals, our DFT code and VASP agreed within 0.05 eV on a centre and 1 point on a share nine times in ten, but another choice of orbitals often changes a share by 10 to 60% of itself, and typically moves a centre by 0.1 eV, or by 0.3 for an early metal's d and 0.7 for a metal's p."}, "notes": ["Our DFT code projects the states on free atoms' orbitals, made orthogonal by Löwdin's method, and our own script averages over energy, so counts and shares are approximate.", "A shell's centre is the mean energy of the middle 80% of its filled states, over all its element's atoms, and its marks are the means around their 10% and 90% points. Its count includes its share of the bonds, so a formally empty shell has one too.", "Energies are from the Fermi level, and states are counted down to −12 eV, or −17 for La 5d and Al 3p. A shell may have gaps between its marks, so its centre is a mean and needn't be a level. Weight in a distant band can pull a mark far out, and the centre too.", "Densities of states are of both spins, and are converged to about 5%, except beside narrow peaks and in dips. Those at the Fermi level are averaged over about 0.1 eV, so beside a steep edge they take in its tail.", "The rest of the states lies in shells that aren't named, such as most elements' outer s, or in no orbital, as between the atoms. Most metals' empty p shells aren't projected on, so their neighbours' counts and shares take in part of that weight.", "The d shell of La is wide enough to take in part of the neighbours' states, so its weight in the filled states and at the Fermi level can be too high.", "The f shell of La is empty in the free atom, so its count is mixed in from other states, and its weight in the filled states and at the Fermi level depends much on the projection."], "values": {"filled_shells": {"La 5d": {"electrons_per_atom": 2.3, "centre_eV": -1.12, "lower_mark_eV": -3.4, "upper_mark_eV": -0.2}, "La 4f": {"electrons_per_atom": 0.1, "centre_eV": -0.8, "lower_mark_eV": -3.6, "upper_mark_eV": -0.1}, "Ag 4d": {"electrons_per_atom": 9.7, "centre_eV": -5.14, "lower_mark_eV": -5.2, "upper_mark_eV": -5.0}, "Al 3p": {"electrons_per_atom": 2.0, "centre_eV": -1.41, "lower_mark_eV": -2.0, "upper_mark_eV": -0.4}}, "states_at_the_fermi_level_per_eV_per_atom": 0.82, "mean_states_per_eV_per_atom_in_ranges_from_the_fermi_level": {"−1.5 to 0 eV": 1.06, "−0.3 to 0 eV": 1.01, "0 to 0.3 eV": 0.87, "0 to 1.5 eV": 1.52}, "shares_at_the_fermi_level_percent": {"La 5d": 73, "La 4f": 8, "Al 3p": 3, "Ag 4d": 1, "the rest": 14}, "states_at_the_fermi_level_per_eV_per_atom_of_its_element": {"La 5d": 0.83, "La 4f": 0.093, "Ag 4d": 0.048, "Al 3p": 0.27}}, "structure": {"cell": {"a": 18.948, "b": 5.272, "c": 7.566, "beta": 111.38}, "sites": [["La", "4i", 0.0857, 0, 0.4632], ["La", "4i", 0.1712, 0, 0.9875], ["La", "4i", 0.3094, 0, 0.6821], ["La", "4i", 0.4779, 0, 0.2285], ["Ag", "4i", 0.3251, 0, 0.2931], ["Al", "2a", 0, 0, 0]], "relaxed_in": "r²SCAN", "starting_structure": "a calculated one from the Alexandria database"}, "ground_state": {"method": "r²SCAN", "program": "our DFT code", "energy_above_hull_meV_per_atom": 24, "magnetic_order": "none"}, "notes_on_the_results": {"notes": ["Within 1.5 eV of the Fermi level the density of states, per eV and atom and averaged over about 0.1 eV, is highest (2.58) at the upper end of that range. Within 1.5 eV of the Fermi level it is lowest (0.67) at the lower end of that range."]}, "run_times": {"this_property": ["Our DFT code, r²SCAN single point with density of states (11 atoms, 245 k-points, 1,690-point k-mesh for the density of states): 89 s on 16 vCPUs (AMD EPYC)."]}}